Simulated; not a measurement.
{"formula": "Co3Cu2Al8", "space_group": "Cmmm", "property": "Bader charges", "method": {"name": "r²SCAN, with Bader's analysis of the density", "program": "our DFT code", "known_error": "In our tests on over 100 crystals, our DFT code's and VASP's mean charges of an element differed by 0.01 e in the median, and by about 0.3 e at most, in perchlorates, where our DFT code's match a calculation with all the electrons."}, "notes": ["Sites are numbered by element in the order of the structure's list, and are given only where an element's atoms differ by 0.05 e or more.", "A Bader charge is not an oxidation state: in a salt it's usually smaller, and in an alloy it also counts how the atoms share the space.", "Our own script averages the atoms' charges, and gives any maximum of the density on a bond between two like atoms of a non-metal or metalloid to those atoms.", "Electrons between the atoms, as in an electride, count as an atom's unless the density has a maximum there.", "The remaining notes are on the crystal's structure and ground state.", "r²SCAN puts the magnetic metals Cr, Fe and Co too low in energy beside many of their compounds, so one that has been made can seem unstable, most of all where that element is among its competing phases."], "values": {"mean_charges_e": {"Co": -2.89, "Cu": -2.46, "Al": 1.7}, "charges_of_unlike_sites_e": {"Co1": -1.8, "Co2": -3.43, "Al1": 1.75, "Al2": 1.65, "Al3": 1.7}, "mean_basin_volumes_Å3": {"Co": 23.7, "Cu": 24.8, "Al": 7.8}}, "structure": {"cell": {"a": 8.02, "b": 11.348, "c": 4.028}, "sites": [["Co", "2a", 0, 0, 0], ["Co", "4h", 0.2417, 0, 0.5], ["Cu", "4i", 0, 0.2457, 0], ["Al", "4j", 0, 0.1245, 0.5], ["Al", "4j", 0, 0.3834, 0.5], ["Al", "8p", 0.2411, 0.3808, 0]], "relaxed_in": "r²SCAN", "starting_structure": "a calculated one from the Alexandria database"}, "ground_state": {"method": "r²SCAN", "program": "our DFT code", "energy_above_hull_meV_per_atom": 72, "magnetic_order": "none"}, "run_times": {"this_property": ["Our DFT code, r²SCAN single point with Bader charges (13 atoms, 432 k-points): 56 s on 4 vCPUs (AMD EPYC)."]}}